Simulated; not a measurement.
{"formula": "C5H11Cl2N3", "space_group": "P2_1", "property": "electric field gradients and quadrupole couplings", "method": {"name": "r²SCAN+rVV10", "program": "dft", "known_error": "In our tests on 74 crystals, 83 quadrupole couplings of various elements lay typically 10% from the measured ones, and within 25% four times in five, though small ones can be far off."}, "notes": ["The gradients are for atoms at rest. Vzz is the tensor's principal value of largest size. A coupling is the size of eQVzz/h, for the isotope's tabulated quadrupole moment Q (Stone, IAEA, INDC(NDS)-0833, 2021). A site's number counts its element's sites in the structure's order.", "Our tests had no ²H, and no ¹⁴N in a molecule. Where water or a CH₃, NH₃ or NH₄ group turns, a measured coupling is an average, and can be far smaller.", "The remaining notes are on the crystal's structure and ground state.", "In a crystal of molecules, the gap in r²SCAN+rVV10 was typically 35 to 45% narrower than by G₀W₀ in our tests."], "caution": "Some of these results are doubtful; see the notes after them.", "values": {"sites": {"C1": {"Vzz_1e21_V_per_m2": 3.62, "asymmetry": 0.34}, "C2": {"Vzz_1e21_V_per_m2": -2.28, "asymmetry": 0.38}, "C3": {"Vzz_1e21_V_per_m2": -2.45, "asymmetry": 0.21}, "C4": {"Vzz_1e21_V_per_m2": 1.0, "asymmetry": 0.95}, "C5": {"Vzz_1e21_V_per_m2": -2.45, "asymmetry": 0.55}, "H1": {"Vzz_1e21_V_per_m2": 2.93, "asymmetry": 0.06, "isotope": "2H", "quadrupole_coupling_size_MHz": 0.203, "highest_NQR_line_MHz": 0.155}, "H2": {"Vzz_1e21_V_per_m2": 2.72, "asymmetry": 0.11, "isotope": "2H", "quadrupole_coupling_size_MHz": 0.188, "highest_NQR_line_MHz": 0.146}, "H3": {"Vzz_1e21_V_per_m2": 2.6, "asymmetry": 0.03, "isotope": "2H", "quadrupole_coupling_size_MHz": 0.18, "highest_NQR_line_MHz": 0.136}, "H4": {"Vzz_1e21_V_per_m2": 2.3, "asymmetry": 0.03, "isotope": "2H", "quadrupole_coupling_size_MHz": 0.159, "highest_NQR_line_MHz": 0.12}, "H5": {"Vzz_1e21_V_per_m2": 2.59, "asymmetry": 0.05, "isotope": "2H", "quadrupole_coupling_size_MHz": 0.179, "highest_NQR_line_MHz": 0.136}, "H6": {"Vzz_1e21_V_per_m2": 2.66, "asymmetry": 0.08, "isotope": "2H", "quadrupole_coupling_size_MHz": 0.184, "highest_NQR_line_MHz": 0.142}, "H7": {"Vzz_1e21_V_per_m2": 2.85, "asymmetry": 0.08, "isotope": "2H", "quadrupole_coupling_size_MHz": 0.197, "highest_NQR_line_MHz": 0.151}, "H8": {"Vzz_1e21_V_per_m2": 2.65, "asymmetry": 0.15, "isotope": "2H", "quadrupole_coupling_size_MHz": 0.183, "highest_NQR_line_MHz": 0.145}, "H9": {"Vzz_1e21_V_per_m2": 2.67, "asymmetry": 0.05, "isotope": "2H", "quadrupole_coupling_size_MHz": 0.185, "highest_NQR_line_MHz": 0.141}, "H10": {"Vzz_1e21_V_per_m2": 2.81, "asymmetry": 0.13, "isotope": "2H", "quadrupole_coupling_size_MHz": 0.194, "highest_NQR_line_MHz": 0.152}, "H11": {"Vzz_1e21_V_per_m2": 2.72, "asymmetry": 0.11, "isotope": "2H", "quadrupole_coupling_size_MHz": 0.188, "highest_NQR_line_MHz": 0.146}, "N1": {"Vzz_1e21_V_per_m2": 2.3, "asymmetry": 0.51, "isotope": "14N", "quadrupole_coupling_size_MHz": 1.14, "highest_NQR_line_MHz": 0.998}, "N2": {"Vzz_1e21_V_per_m2": -3.46, "asymmetry": 0.79, "isotope": "14N", "quadrupole_coupling_size_MHz": 1.71, "highest_NQR_line_MHz": 1.62}, "N3": {"Vzz_1e21_V_per_m2": -3.28, "asymmetry": 0.83, "isotope": "14N", "quadrupole_coupling_size_MHz": 1.62, "highest_NQR_line_MHz": 1.55}, "Cl1": {"Vzz_1e21_V_per_m2": -2.82, "asymmetry": 0.48, "Vzz_axis": "at 85° to the line to its nearest atom, an H", "isotope": "35Cl", "quadrupole_coupling_size_MHz": 5.57, "highest_NQR_line_MHz": 2.89}, "Cl2": {"Vzz_1e21_V_per_m2": 1.82, "asymmetry": 0.95, "Vzz_axis": "at 20° to the line to its nearest atom, an H", "isotope": "35Cl", "quadrupole_coupling_size_MHz": 3.59, "highest_NQR_line_MHz": 2.05}}}, "structure": {"cell": {"a": 4.422, "b": 12.422, "c": 7.469, "beta": 92.66}, "sites": [["C", "2a", 0.009, 0, 0.4834], ["C", "2a", -0.01, 0.4178, 0.8215], ["C", "2a", 0.0067, 0.8152, 0.9357], ["C", "2a", 0.0853, 0.0144, 0.2884], ["C", "2a", 0.1964, 0.3375, 0.8021], ["H", "2a", 0.0221, 0.5971, 0.2916], ["H", "2a", 0.0637, 0.7835, 0.807], ["H", "2a", 0.0442, 0.5824, 0.7695], ["H", "2a", 0.1305, 0.659, 0.4813], ["H", "2a", 0.1635, 0.9435, 0.5524], ["H", "2a", 0.2215, 0.4703, 0.5032], ["H", "2a", 0.2394, 0.1404, 0.5648], ["H", "2a", 0.2935, 0.9506, 0.961], ["H", "2a", 0.3243, 0.0353, 0.2782], ["H", "2a", 0.3244, 0.2077, 0.9745], ["H", "2a", 0.3428, 0.3188, 0.6943], ["N", "2a", 0.0295, 0.1055, 0.5762], ["N", "2a", 0.1342, 0.9007, 0.0153], ["N", "2a", 0.1943, 0.2759, 0.9551], ["Cl", "2a", 0.4152, 0.5744, 0.1115], ["Cl", "2a", 0.4709, 0.7515, 0.596]], "relaxed_in": "r²SCAN+rVV10", "starting_structure": "a measured one from the Crystallography Open Database"}, "ground_state": {"method": "r²SCAN+rVV10", "program": "dft", "energy_above_hull_meV_per_atom": 139, "magnetic_order": "none"}, "notes_on_the_results": {"notes": ["By Löwdin's projections, Cl1's p orbital along the axis of Vzz holds 1.95 electrons, and the two across it 1.88 each on average; Cl2's p orbital along the axis of Vzz holds 1.88 electrons, and the two across it 1.92 each on average. These counts move charge from anions to cations, so they compare only between sites with like neighbours, and to about 0.03 electron. In our tests an imbalance of under 0.2 electron followed the gradient poorly.", "Where the asymmetry is near 1, Vzz's sign and axis say little."]}, "run_times": {"this_property": ["r²SCAN+rVV10 single point with electric field gradients (42 atoms, 96 k-points): 11 s on 16 vCPUs (AMD EPYC).", "r²SCAN+rVV10 single point (42 atoms, 96 k-points): 26 s on 16 vCPUs (AMD EPYC).", "Together these used 9.9 vCPU-minutes."]}}